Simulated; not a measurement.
{"subject": "A step of wet etching: the Hf–O bond of Hf(OH)₃–OSi(OH)₃, attacked in water by OH⁻, with 3 further water molecules", "context": "The cluster is a free molecule that stands for one site of a silicate of Hf, with no lattice to hold it. A metal starts with at most four neighbours here, fewer than it has in many solids, and so may react far more easily than its film. Its levels include its uptake of water, which is taken to be fast, so they aren't like for like with a nonmetal's. It can take up only the case's own few waters, which it shares with any second metal, so it may still have too few. The etchant is met in TMAH, KOH and ammonia baths. Clusters and etchants are crossed systematically, so this needn't be a workable etch, and one step's rate isn't a film's etch rate.", "cluster_smiles": "O[Si](O)(O)[O:2][Hf:1]([OH])([OH])[OH]", "etchant_smiles": "[OH-:3]", "numbered_atoms": "1 is the centre, 2 leaves it, and 3 or an atom like it attacks. Protons on N, O, S and halogens are free to move, so the names are of the starting forms.", "total_charge": -1, "method": {"search": "A learned potential (OrbMol-v2), with a correction for the solvent that we fitted to DFT, searched at random for the complexes, intermediates and saddles, with protons passing directly or by way of the other molecules. It kept only paths on which the named etchant breaks the named bond, though a water may bind the centre too, and which leave the cluster's other bonds whole. So an attack by another of the molecules, on another bond or on a capping group may be faster. It also left out structures with a further bridge to a metal, which can be much lower. Most of that search ran on a quicker network that we taught to copy the potential, which then refined the lowest. A second search tried more of the waters on each metal, and other ways of sharing them and their protons, at the minima and saddles of the likelier paths, and a third did so again at those that then seemed to decide the barrier. DFT converged those that seemed clearly lower, and ωB97M-V chose among them. B3LYP-D4 binds each of a metal's ligands about 10 kJ/mol more weakly than ωB97M-V. That, and its liking for H₃O⁺, were then allowed for in choosing those forms, the paths and the side wells. All structures are closed shells, so no path by way of radicals, or of the solid's own electrons and holes, was searched.", "structures_and_vibrations": "B3LYP-D4 in PySCF, in a C-PCM continuum of water with SMD's radii (but at least 2 Å for metals), then converged the lowest candidates, followed each saddle downhill to both its ends by relaxations in short steps, and gave the vibrations, by differences of its forces. Its basis is def2-SVP on H to F, and def2-TZVP on heavier atoms without the main groups' f functions, with diffuse functions on N, chalcogens and halogens. Every structure, vibration and energy here is from DFT or beyond. ", "energies": "Final energies are single points by PySCF, in the def2-TZVPD basis with density fitting, in SMD's continuum of water at 25 °C, with SMD18's radii for Br and I and at least 2 Å for each metal. Elements past Kr have def2's scalar-relativistic core potentials, and there is no other relativity, no spin–orbit coupling and no counterpoise correction. The second continuum is C-PCM, with 1.2 times the van der Waals radii (1.32 Å for H, and at least 2.4 Å for metals) and no surface tensions. The values in a vacuum are on the same structures. There most ions with two or more negative charges don't bind their last electrons, which only the basis holds in. CCSD(T) is a composite estimate of its basis limit in a vacuum, with ωB97M-V's solvation energy added: Hartree–Fock in quadruple zeta, MP2's correlation extrapolated from triple and quadruple zeta (both by PySCF), and Psi4's DLPNO-CCSD(T) less its local MP2 in triple zeta, with its normal cut-offs, but for a tight one on pairs and looser ones on triples. The bases are jun-cc-pV(n+d)Z for H, B to F and Al to Cl, cc-pwCVnZ for the d block, and aug-cc-pwCVnZ less its highest diffuse shell for the heavier p block, with core potentials from Cu on. The d block's outer cores and the heavier p block's d shells are correlated, and other cores are frozen. On 14 small reactions of ours, the local approximation was 0.014 eV (0.6% of their mean size) from canonical CCSD(T) on average, and at most 0.04 eV (3%), and bound every complex a little too weakly. ωB97M-V was repeated in def2-QZVPPD, as a check of the basis. Psi4 repeated ωB97M-V as a second code, with PCMSolver's IEF-PCM on the same spheres, in the median of five tilings. It began from PySCF's orbitals in a small basis, and took from PySCF SMD's surface tensions and any core potentials' integrals.", "charges_and_bond_orders": "Charges, Wiberg's bond orders (both in intrinsic atomic orbitals) and frontier levels are ωB97M-V's in SMD. Atoms are numbered by their lines in that point's own structure, and angles are in degrees.", "free_energies": "A free energy adds to each method's energy the zero-point and thermal terms of a rigid rotor and harmonic oscillator, with Grimme's free-rotor entropy for soft modes, at 1 mol/L. Each state is the lowest arrangement that was found for it, with no symmetry number or entropy of conformers, so values are for one bond. Changes of conformer and of hydrogen bonds, the moves of protons away from an intermediate's centre or within the reactants' and products' complexes, and a metal's uptake of water are all taken to be fast.", "barriers_and_rates": "The barrier is the largest rise in free energy along the path, from the separate reactants, their complex, or any intermediate that is reached before that rise's top. B3LYP-D4, with estimated thermal terms, judges which minima off the path are so reached. But where such a minimum seemed deep enough to raise the barrier, and its way in lay within about 30 kJ/mol of that top, ωB97M-V at 25 °C settles it for all methods. Every method's barrier is along the path that is lowest by ωB97M-V, which needn't be its own lowest. Rates are Eyring's, with no tunnelling or recrossing. The continuum is that of pure water at 25 °C at every temperature, which is a rough stand-in for a hot or concentrated bath, and its own entropy is counted in the energy. Bringing molecules together costs a gas's entropy here, so a barrier from the separate reactants probably grows too fast with temperature, by roughly 15 kJ/mol in 100 K, and these rates give no reliable activation energy."}, "known_errors": "These calculations missed their check against measurements, in every method. On 31 measured rates of molecules in water, ωB97M-V's barriers are 13 kJ/mol (17%) off on average, which is over a hundredfold in rate. It orders 49 of 53 clearly different pairs of molecules' rates rightly, but its differences are about as far off as the measured ones are large. Against 19 etch rates of Si, Ge and their compounds, each taken as one site's barrier, it's 27 kJ/mol (30%) off, and orders only 16 of 21 clear pairs rightly, so it doesn't predict selectivities. Its 22 activation energies are 30 kJ/mol (51%) too low on average. No molecule tested an oxidation, fluoride's attack on Si, or any bond of Si or Ge but Si–O, and nothing tested HfO₂, ZrO₂, a low-k film or any III–V compound but AlN. For metals, ωB97M-V's barriers are 15 kJ/mol (29%) too low on average for eight exchanges on dissolved Al and Ga. Against nine etch rates of metals' oxides they are 44 (54%) too low, and order only 8 of 14 clear pairs rightly. Water's own path also runs in such a bath, so a barrier above water's doesn't mean that this etchant slows the step. In our own tests, three new searches in place of the one, with an earlier and less thorough way of following them up, moved 102 barriers by 4 kJ/mol (6%) on average, 13 of them by over 10, and by at most 26. Converging and vibrating the structures again in a triple-zeta basis on every atom moved 21 smaller cases' barriers by 1.2 kJ/mol (1.4%) on average, and by at most 4. The forces leave out the grid's response. Adding it, on a finer grid, moved 34 structures' free energies by 0.3 kJ/mol on average (0.4% of a typical barrier), and by at most 3.", "separate_reactants": {"about": "The zero of every level is the cluster alone at 1 mol/L, and the etchant together with its waters at 1 mol/L, each in the continuum. Its metal has taken up no more water there, so the other levels include any that it then binds.", "cluster": {"centre": "Hf6", "centre's_charge": 1.9, "centre's_neighbours": [{"atoms": "Hf6–O5", "group": "O(Si), which leaves", "length_ang": 1.987, "bond_order": 0.79, "charge": -0.96, "hydrogen_bonds_accepted": 0}, {"atoms": "Hf6–O7", "group": "OH", "length_ang": 1.981, "bond_order": 0.89, "charge": -0.86, "hydrogen_bonds_accepted": 0, "angle_from_the_leaving_atom": 112}, {"atoms": "Hf6–O8", "group": "OH", "length_ang": 1.987, "bond_order": 0.88, "charge": -0.87, "hydrogen_bonds_accepted": 0, "angle_from_the_leaving_atom": 111}, {"atoms": "Hf6–O9", "group": "OH", "length_ang": 1.983, "bond_order": 0.88, "charge": -0.87, "hydrogen_bonds_accepted": 0, "angle_from_the_leaving_atom": 107}], "highest_filled_eV": -11.06, "lowest_empty_eV": 0.476, "imaginary_modes_counted_as_real_per_cm": ["8i"]}, "etchant_with_its_waters": {"molecules": "OH⁻ + 3 H₂O", "highest_filled_eV": -9.85}}, "mechanism": "hydrolysis, in which the metal's uptake of water isn't counted as a step of its own", "lowest_path_found": [{"point": "the reactants' complex", "molecules": "HfSiH₉O₉⁻ + 2 H₂O", "free_energy_at_25_C_kJ_per_mol": {"ωB97M-V": -89.7, "PBE0-D3(BJ)": -72.3, "r²SCAN-D4": -87.7, "LC-ωPBE-D3(BJ)": -78.0, "ωB97M-V in C-PCM": -124.9}, "energy_without_thermal_terms_by_ωB97M-V_kJ_per_mol": -185.3, "centre": "Hf6", "centre's_charge": 1.68, "centre's_neighbours": [{"atoms": "Hf6–O5", "group": "O(Si), which leaves", "length_ang": 2.068, "bond_order": 0.66, "charge": -0.99, "hydrogen_bonds_accepted": 0}, {"atoms": "Hf6–O7", "group": "OH", "length_ang": 2.03, "bond_order": 0.8, "charge": -0.89, "hydrogen_bonds_accepted": 0, "angle_from_the_leaving_atom": 97}, {"atoms": "Hf6–O8", "group": "OH", "length_ang": 2.125, "bond_order": 0.58, "charge": -0.9, "hydrogen_bonds_accepted": 1, "angle_from_the_leaving_atom": 87}, {"atoms": "Hf6–O9", "group": "OH", "length_ang": 2.125, "bond_order": 0.58, "charge": -0.9, "hydrogen_bonds_accepted": 1, "angle_from_the_leaving_atom": 87}, {"atoms": "Hf6–O10", "group": "OH", "length_ang": 2.052, "bond_order": 0.75, "charge": -0.92, "hydrogen_bonds_accepted": 0, "angle_from_the_leaving_atom": 170}, {"atoms": "Hf6–O11", "group": "OH₂", "length_ang": 2.374, "bond_order": 0.28, "charge": -0.73, "hydrogen_bonds_accepted": 0, "angle_from_the_leaving_atom": 85}]}, {"point": "saddle 1", "what": "Between the two ends of its descents, Hf6–O5 breaks.", "unstable_mode_per_cm": "75i", "that_mode_mostly_changes": ["O5–Hf6"], "free_energy_at_25_C_kJ_per_mol": {"ωB97M-V": -34.5, "PBE0-D3(BJ)": -27.0, "r²SCAN-D4": -41.0, "LC-ωPBE-D3(BJ)": -25.4, "ωB97M-V in C-PCM": -60.9}, "energy_without_thermal_terms_by_ωB97M-V_kJ_per_mol": -133.0, "centre": "Hf6", "centre's_charge": 1.76, "centre's_neighbours": [{"atoms": "Hf6–O5", "group": "OH(Si), which leaves", "length_ang": 3.282, "bond_order": 0.04, "charge": -0.92, "hydrogen_bonds_accepted": 1}, {"atoms": "Hf6–O7", "group": "OH", "length_ang": 2.111, "bond_order": 0.6, "charge": -0.89, "hydrogen_bonds_accepted": 1, "angle_from_the_leaving_atom": 76}, {"atoms": "Hf6–O8", "group": "OH", "length_ang": 2.033, "bond_order": 0.77, "charge": -0.92, "hydrogen_bonds_accepted": 0, "angle_from_the_leaving_atom": 61}, {"atoms": "Hf6–O9", "group": "OH", "length_ang": 2.089, "bond_order": 0.63, "charge": -0.87, "hydrogen_bonds_accepted": 1, "angle_from_the_leaving_atom": 78}, {"atoms": "Hf6–O10", "group": "OH", "length_ang": 2.005, "bond_order": 0.86, "charge": -0.87, "hydrogen_bonds_accepted": 0, "angle_from_the_leaving_atom": 168}, {"atoms": "Hf6–O13", "group": "OH", "length_ang": 2.092, "bond_order": 0.65, "charge": -0.89, "hydrogen_bonds_accepted": 1, "angle_from_the_leaving_atom": 87}]}, {"point": "the products' complex", "molecules": "HfH₇O₆⁻ + SiH₄O₄ + H₂O", "free_energy_at_25_C_kJ_per_mol": {"ωB97M-V": -70.7, "PBE0-D3(BJ)": -55.5, "r²SCAN-D4": -71.3, "LC-ωPBE-D3(BJ)": -61.4, "ωB97M-V in C-PCM": -100.6}, "energy_without_thermal_terms_by_ωB97M-V_kJ_per_mol": -160.5, "centre": "Hf6", "centre's_charge": 1.69, "centre's_neighbours": [{"atoms": "Hf6–O5", "group": "OH(Si), which leaves", "length_ang": 4.118, "bond_order": 0, "charge": -0.96, "hydrogen_bonds_accepted": 0}, {"atoms": "Hf6–O7", "group": "OH", "length_ang": 2.167, "bond_order": 0.51, "charge": -0.85, "hydrogen_bonds_accepted": 2}, {"atoms": "Hf6–O8", "group": "OH", "length_ang": 2.062, "bond_order": 0.71, "charge": -0.85, "hydrogen_bonds_accepted": 1}, {"atoms": "Hf6–O9", "group": "OH", "length_ang": 2.096, "bond_order": 0.63, "charge": -0.88, "hydrogen_bonds_accepted": 1}, {"atoms": "Hf6–O10", "group": "OH", "length_ang": 2.045, "bond_order": 0.76, "charge": -0.91, "hydrogen_bonds_accepted": 0}, {"atoms": "Hf6–O11", "group": "OH", "length_ang": 2.06, "bond_order": 0.74, "charge": -0.92, "hydrogen_bonds_accepted": 0}, {"atoms": "Hf6–O12", "group": "OH₂", "length_ang": 2.356, "bond_order": 0.29, "charge": -0.72, "hydrogen_bonds_accepted": 0}], "imaginary_modes_counted_as_real_per_cm": ["63i"]}], "barrier": {"at_25_C_kJ_per_mol": {"ωB97M-V": 55.3, "PBE0-D3(BJ)": 45.3, "r²SCAN-D4": 46.7, "LC-ωPBE-D3(BJ)": 52.6, "ωB97M-V in C-PCM": 64.1}, "range_over_the_methods_kJ_per_mol": 18.8, "that_range_as_percent_of_ωB97M-V's_barrier": 34, "by_ωB97M-V_it_runs": "from the reactants' complex to saddle 1", "its_parts_by_ωB97M-V_kJ_per_mol": {"energy_in_a_vacuum": 29.3, "the_continuum": 23.0, "zero_point_energy": -0.4, "thermal_enthalpy": -4.0, "minus_T_times_entropy": 7.4}, "the_same_rise_by_the_structures'_B3LYP-D4_kJ_per_mol": 45.4, "the_same_rise_in_repeats_kJ_per_mol": {"ωB97M-V/def2-QZVPPD": 55.9, "ωB97M-V by Psi4": 55.9}}, "rates": [{"celsius": 25, "barrier_by_ωB97M-V_kJ_per_mol": 55.3, "log10_of_the_rate_per_second_with_1_mol_per_L_of_etchant": {"ωB97M-V": 3.1, "PBE0-D3(BJ)": 4.9, "r²SCAN-D4": 4.6, "LC-ωPBE-D3(BJ)": 3.6, "ωB97M-V in C-PCM": 1.6}}, {"celsius": 80, "barrier_by_ωB97M-V_kJ_per_mol": 56.8, "log10_of_the_rate_per_second_with_1_mol_per_L_of_etchant": {"ωB97M-V": 4.5, "PBE0-D3(BJ)": 5.9, "r²SCAN-D4": 5.7, "LC-ωPBE-D3(BJ)": 4.9, "ωB97M-V in C-PCM": 3.2}}], "net_reaction": {"about": "That bond's reaction with the neutral reagent, between separate molecules in the continuum with no explicit water, each at 1 mol/L but for water, which is pure. Against eight measured equilibria, ωB97M-V's net reactions are 28 kJ/mol (109%) too favourable for the four in which HF replaces a borate's OH, and 6 (47%) off on average for the rest.", "smiles": "O + O[Si](O)(O)[O][Hf]([OH])([OH])[OH] >> O[Si](O)(O)O + [OH][Hf]([OH])([OH])[OH]", "free_energy_at_25_C_kJ_per_mol": {"ωB97M-V": 15.2, "PBE0-D3(BJ)": 15.4, "r²SCAN-D4": 13.2, "LC-ωPBE-D3(BJ)": 17.0, "CCSD(T)": 17.6, "ωB97M-V in C-PCM": 15.5}, "energy_without_thermal_terms_by_ωB97M-V_kJ_per_mol": 33.4}, "starts_in_the_search": 11841, "series": ["M(OH)₃–OSi(OH)₃, in which what changes is the element M", "Hf(OH)₃–OSi(OH)₃ with each etchant"], "structures_ang": {"the separate cluster": ["O -0.300 -2.809 -0.740", "Si 0.590 -1.443 -0.924", "O 2.112 -1.805 -0.427", "O 0.526 -1.087 -2.529", "O 0.088 -0.215 -0.023", "Hf -0.553 1.296 1.098", "O 0.951 2.336 1.858", "O -1.568 0.622 2.669", "O -1.733 2.408 -0.042", "H -1.202 -2.825 -1.094", "H 2.586 -2.518 -0.880", "H 0.866 -0.228 -2.821", "H 1.786 2.543 1.414", "H -2.503 0.371 2.677", "H -1.649 3.352 -0.239"], "the reactants' complex": ["O 0.813 -0.716 -2.758", "Si 1.546 -1.085 -1.334", "O 2.273 -2.530 -1.681", "O 2.774 -0.036 -1.004", "O 0.500 -1.156 -0.122", "Hf -0.919 -0.489 1.225", "O -1.140 -2.229 2.247", "O 0.689 0.325 2.351", "O -2.363 -0.832 -0.296", "O -2.303 0.478 2.392", "O -0.710 1.579 0.078", "O -1.538 0.561 -2.335", "O 1.937 1.901 0.700", "H -0.055 -0.243 -2.694", "H 2.932 -2.853 -1.049", "H 2.555 0.714 -0.398", "H -0.619 -3.021 2.059", "H 0.453 0.760 3.182", "H -3.284 -0.650 -0.061", "H -2.630 1.383 2.315", "H -0.933 1.480 -0.875", "H 0.212 1.919 0.128", "H -2.214 0.805 -2.983", "H -1.983 -0.023 -1.639", "H 2.449 2.618 1.102", "H 1.561 1.339 1.452"], "saddle 1": ["O 2.186 3.219 -0.591", "Si 0.985 2.098 -0.487", "O 0.171 2.510 0.860", "O 0.105 2.226 -1.862", "O 1.577 0.582 -0.316", "Hf -0.359 -1.322 1.527", "O -0.448 0.555 2.491", "O 1.653 -1.430 1.799", "O -1.740 -0.390 0.266", "O -1.213 -2.466 2.936", "O -1.430 0.052 -2.295", "O 0.951 -1.387 -2.010", "O -0.228 -2.761 0.015", "H 2.724 3.224 -1.397", "H -0.084 1.770 1.499", "H -0.512 1.481 -2.086", "H 0.137 0.655 3.255", "H 2.148 -0.774 1.282", "H -2.100 0.440 0.608", "H -1.052 -3.045 -0.407", "H -2.276 0.070 -2.766", "H -1.635 -0.161 -1.330", "H 0.148 -0.971 -2.386", "H 0.579 -1.975 -1.297", "H -1.674 -2.080 3.694", "H 1.389 -0.122 -1.001"], "the products' complex": ["O 0.078 -1.545 -2.437", "Si -0.483 -2.593 -1.315", "O 0.464 -2.602 0.020", "O -0.417 -4.063 -2.041", "O -2.041 -2.272 -0.914", "Hf -0.643 1.386 0.359", "O 0.264 -0.331 1.319", "O -2.294 0.245 -0.109", "O 0.477 0.801 -1.313", "O -1.183 2.104 2.196", "O -1.331 3.106 -0.541", "O 1.392 2.494 0.789", "O 2.853 0.316 1.374", "H 0.259 -0.622 -2.071", "H 0.411 -1.756 0.569", "H -0.766 -4.827 -1.561", "H -0.027 -0.493 2.228", "H -3.043 0.669 -0.552", "H 1.405 1.054 -1.419", "H -0.635 2.240 2.979", "H -2.203 -1.337 -0.590", "H -1.226 3.256 -1.490", "H 1.367 3.099 1.546", "H 2.093 1.818 0.997", "H 3.301 -0.082 0.613", "H 1.927 -0.064 1.365"]}, "run_times": ["search by a learned potential (OrbMol-v2) plus a model of solvation (26 atoms): 573 s on 32 vCPUs (AMD EPYC).", "convergence of saddles, with the descents to their ends, by B3LYP-D4 in C-PCM water, in PySCF, 2 runs (26 atoms): 476 to 769 s each on 8 vCPUs (AMD EPYC).", "relaxation of the lowest candidates by B3LYP-D4 in C-PCM water, in PySCF, 3 runs (15 to 26 atoms): 341 to 573 s each on 8 vCPUs (AMD EPYC).", "search by a learned potential (OrbMol-v2) plus a model of solvation, 5 runs (11 to 26 atoms): 147 to 916 s each on 16 vCPUs (AMD EPYC).", "vibrations by B3LYP-D4 in C-PCM water, in PySCF, 3 runs (26 atoms): 595 to 743 s each on 32 vCPUs (AMD EPYC).", "def2-TZVPD single points in PySCF, in four functionals in SMD water, and in ωB97M-V also in C-PCM and a vacuum, 4 runs (26 atoms): 625 to 889 s each on 8 vCPUs (AMD EPYC, Intel Xeon).", "vibrations by B3LYP-D4 in C-PCM water, in PySCF (15 atoms): 235 s on 16 vCPUs (AMD EPYC).", "relaxation of the lowest candidates by B3LYP-D4 in C-PCM water, in PySCF, 4 runs (3 to 11 atoms): 17 to 189 s each on 4 vCPUs (AMD EPYC).", "vibrations by B3LYP-D4 in C-PCM water, in PySCF, 4 runs (3 to 11 atoms): 7 to 174 s each on 4 vCPUs (AMD EPYC).", "search by a learned potential (OrbMol-v2) plus a model of solvation, 3 runs (3 to 9 atoms): 10 to 290 s each on 4 vCPUs (AMD EPYC).", "ωB97M-V/def2-QZVPPD single point in SMD water, in PySCF, 3 runs (26 atoms): 273 to 339 s each on 16 vCPUs (AMD EPYC).", "def2-TZVPD single points in PySCF, in four functionals in SMD water, and in ωB97M-V also in C-PCM and a vacuum, 5 runs (3 to 15 atoms): 18 to 438 s each on 4 vCPUs (AMD EPYC, Intel Xeon).", "ωB97M-V/def2-QZVPPD single point in SMD water, in PySCF (15 atoms): 175 s on 8 vCPUs (AMD EPYC).", "ωB97M-V/def2-QZVPPD single point in SMD water, in PySCF (11 atoms): 61 s on 4 vCPUs (AMD EPYC)."]}